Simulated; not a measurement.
{"formula": "Ca2Au5Ga3", "space_group": "Cmc2_1", "property": "Bader charges", "method": {"name": "r²SCAN, with Bader's analysis of the density", "program": "our DFT code", "known_error": "In our tests on over 100 crystals, our DFT code's and VASP's mean charges of an element differed by 0.01 e in the median, and by about 0.3 e at most, in perchlorates, where our DFT code's match a calculation with all the electrons."}, "notes": ["Sites are numbered by element in the order of the structure's list, and are given only where an element's atoms differ by 0.05 e or more.", "A Bader charge is not an oxidation state: in a salt it's usually smaller, and in an alloy it also counts how the atoms share the space.", "Our own script averages the atoms' charges, and gives any maximum of the density on a bond between two like atoms of a non-metal or metalloid to those atoms.", "Electrons between the atoms, as in an electride, count as an atom's unless the density has a maximum there.", "The values leave out spin–orbit coupling."], "structure": {"cell": {"a": 4.529, "b": 24.383, "c": 7.151}, "sites": [["Ca", "4a", 0, 0.0207, 0], ["Ca", "4a", 0, 0.3228, 0.0514], ["Au", "4a", 0, 0.1023, 0.6975], ["Au", "4a", 0, 0.2084, 0.8612], ["Au", "4a", 0, 0.2101, 0.2779], ["Au", "4a", 0, 0.3803, 0.4697], ["Au", "4a", 0, 0.4468, 0.8029], ["Ga", "4a", 0, 0.1063, 0.3248], ["Ga", "4a", 0, 0.2767, 0.5711], ["Ga", "4a", 0, 0.4506, 0.1837]], "relaxed_in": "r²SCAN", "starting_structure": "a calculated one from the Alexandria database"}, "values": {"mean_charges_e": {"Ca": 1.43, "Au": -0.82, "Ga": 0.4}, "charges_of_unlike_sites_e": {"Au1": -0.91, "Au2": -0.62, "Au3": -0.87, "Au4": -0.55, "Au5": -1.13, "Ga1": 0.35, "Ga2": 0.57, "Ga3": 0.29}, "mean_basin_volumes_Å3": {"Ca": 13.2, "Au": 24.7, "Ga": 15.8}}, "ground_state": {"method": "r²SCAN", "program": "our DFT code", "energy_above_hull_meV_per_atom": 45, "magnetic_order": "none"}, "run_times": {"this_property": ["Our DFT code, r²SCAN single point with Bader charges (20 atoms, 288 k-points): 51 s on 16 vCPUs (Intel Xeon)."]}}